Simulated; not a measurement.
{"formula": "LiYb2Cl5", "space_group": "C2/c", "property": "electronic permittivity and Born charges", "method": {"name": "HSE06 perturbation theory, with the ions held, on the structure from r²SCAN", "program": "dft", "known_error": "In our tests of HSE06 on 19 crystals without moments, the electronic permittivity was typically 2% from the measured one, and at worst 35% too low."}, "notes": ["The indices and the reflectance, at normal incidence, hold well below the gap and above the vibrations, and the polarisability is by Clausius and Mossotti's relation. A single permittivity is a mean over directions, and the single index and the reflectance follow from the mean electronic permittivity. The principal indices are listed lowest first, and the birefringence is their spread.", "Tensors have x along a and y in the plane of a and b, and a Born tensor is that of the atom at its site's listed position, with a row for each direction of the field. An element's sites are numbered in the structure's order.", "The structure's stability wasn't tested in HSE06.", "The values leave out spin–orbit coupling.", "The remaining notes are on the crystal's structure and ground state.", "r²SCAN binds trivalent Yb too weakly, by about 0.6 eV for each Yb atom beyond its usual error, and divalent YbCl₂ by 0.4, in our tests against measurement.", "r²SCAN puts ytterbium's filled 4f states too high, so the real gap may be much wider than r²SCAN's.", "With spin–orbit coupling a gap in r²SCAN is usually too narrow, so it needn't be nearer the real one than the gap without."], "values": {"electronic_permittivity": 3.26, "refractive_index": 1.8, "principal_refractive_indices": [1.8, 1.8, 1.814], "birefringence": 0.014, "reflectance_below_the_gap": 0.082, "electronic_polarisability_Å3_per_formula_unit": 17.9, "electronic_permittivity_tensor": [[3.25, 0, -0.02], [0, 3.24, 0], [-0.02, 0, 3.28]], "born_charges_e": [{"site": "Li", "mean": 1.2, "tensor": [[1.17, -0.02, 0.02], [-0.02, 1.19, 0], [0.04, -0.04, 1.22]]}, {"site": "Yb", "mean": 2.49, "tensor": [[2.46, 0.02, -0.03], [0.02, 2.46, 0.08], [-0.04, -0.04, 2.54]]}, {"site": "Cl1", "mean": -1.22, "tensor": [[-1.11, 0, -0.11], [0, -1.11, 0], [-0.13, 0, -1.43]]}, {"site": "Cl2", "mean": -1.23, "tensor": [[-1.21, 0, 0.03], [0, -1.32, -0.32], [0.05, -0.35, -1.17]]}, {"site": "Cl3", "mean": -1.25, "tensor": [[-1.29, -0.18, 0.04], [-0.19, -1.18, -0.11], [0.03, -0.09, -1.27]]}]}, "structure": {"cell": {"a": 15.224, "b": 6.469, "c": 7.112, "beta": 95.66}, "sites": [["Li", "4c", 0.25, 0.25, 0], ["Yb", "8f", 0.1036, 0.2257, 0.5697], ["Cl", "4e", 0, 0.0681, 0.25], ["Cl", "8f", 0.0915, 0.3812, 0.925], ["Cl", "8f", 0.219, 0.0727, 0.3159]], "relaxed_in": "r²SCAN", "starting_structure": "a calculated one from the Materials Project"}, "ground_state": {"method": "r²SCAN", "program": "dft", "energy_above_hull_meV_per_atom": 6, "magnetic_order": "none"}, "run_times": {"this_property": ["HSE06 single point (16 atoms, 15 k-points): 72 s on 16 vCPUs (AMD EPYC).", "HSE06 DFPT permittivity and Born charges with their ground state (16 atoms, 15 k-points): 14 min on 16 vCPUs (AMD EPYC).", "Together these used 4.1 vCPU-hours."]}}